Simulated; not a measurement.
{"property": "hyperfine couplings of a paramagnetic defect, as ESR and ENDOR would see them", "host": "monoclinic ZrO₂", "formula": "ZrO2", "defect": "Pd on a site of Zr", "symbol": "Pd_Zr", "charge": -3, "spin_S": "1/2", "method": "Every coupling is calculated by DFT, and not measured, in the plane-wave PAW program VASP 6.6.1 (a patched build), with the tensors as in Szász, Hornos, Marsman and Gali (Phys. Rev. B 88, 075202). Each is under its method's name: the screened hybrid HSE06; DD-PBE0, an unscreened hybrid with a share of 1/ε∞ = 0.206 of exact exchange (with ε∞ from r²SCAN in our DFT code); the meta-GGA r²SCAN; or the GGA PBEsol. With less exact exchange a trapped carrier tends to spread further. The cell has 144 sites, on r²SCAN's lattice from our DFT code, with the Γ point alone, a cutoff of 400 eV and the PAW files O, Pd_sv_GW and Zr_sv_GW. The starting structure and the spin came from an earlier search over sites, shapes and spins, in r²SCAN and HSE06 in our DFT code. HSE06 relaxed it at that spin, aiming at forces under 0.05 eV/Å. Each method was then made self-consistent at that one structure and spin, from HSE06's orbitals. The contact term includes VASP's perturbative term for the core's polarisation at O and Pd, which VASP finds with a GGA's potential in every method. It leaves out the frozen core's polarisation at Zr. No quadrupole coupling is given for Pd, as the field gradient there depends too much on the PAW file or on spin–orbit coupling. The calculation is scalar-relativistic, with no spin–orbit coupling, and so has no g shift and no orbital term. It has no vibrations either. Nuclear spins, moments and abundances are from EasySpin's table, after Stone (IAEA INDC(NDS)-0658 and 0650).", "lab_check": "For transition-metal guests' own nuclei, the method missed its check against 28 measured couplings: HSE06's median error in a coupling's size was 39%, with 8 within 30%. DD-PBE0's was 39%, r²SCAN's 51% and PBEsol's 48%. Even the 16 d³ and d⁵ ions of V to Fe, which have little orbital moment, were all too small in size in HSE06, by 30 to 57%. The 5 d⁷ and d⁸ ions of Co, Ni and Cu, whose orbital term is left out, were all too large, by 15 to 216%. For nuclei other than transition-metal guests' own, the method passed its check against 73 measured couplings of 45 centres: HSE06's median error in a coupling's size was 7%, with 65 within 30%. DD-PBE0's was 7%, r²SCAN's 10% and PBEsol's 19%. HSE06's median error in 16 measured quadrupole couplings' sizes was 8%, and 58 of 71 centres had the point group of their source's model. Signs weren't checked, and many of the measured values were read from abstracts or from others' tables. Another 8 measured centres have no finished calculation.", "known_error": "In tests in HSE06 on a few centres, the largest coupling of the atom with the most spin changed by up to 7% in a cell twice as large (5 centres, in SiC, AlN, Si₃N₄ and HfO₂), by up to 3% with a higher cutoff and finer grids (9 centres), and by under 1% when relaxed further (10). In the first two of those tests, weaker couplings changed by up to 11% and 6%. All of those were at the Γ point. For five more centres in smaller cells of InGaZnO₄, In₂O₃ and ZnO, three of them at a mean-value point, the higher cutoff and finer grids changed none by over 4%. In narrower gaps the spin reaches further, and the errors are larger: for Se⁺ in Si, in PBEsol, 512 sites on a mesh changed the nearest Si's coupling by about 20%, and a weaker one by over a factor of two. Each PAW file was tested on a few small radicals or free ions, against all-electron X2C in PySCF in the same functional, with the coupling's operator by our own code. Each isotope below has VASP's error in a for the worst test with s-like spin, and for the worst with pure p or d spin, whose a comes from polarisation alone, where there was such a test. Those errors are percentages of the all-electron HSE06 value, and a positive one lies on the side away from zero. With p or d spin, much of r²SCAN's and PBEsol's difference from HSE06 in a is this error in the core's treatment, so b and the atoms' spins compare the functionals more fairly. The field gradients weren't tested in that way. Quadrupole couplings of B, Zn, Ga, Ge and In may be somewhat off. Searching 47 defects again, with three times the random moves, found a state that was over 0.1 eV lower at 5 of their 154 stable charges (3%), all in oxides.", "definitions": "Couplings are for H = S·A·I, with the state's whole spin S, and include the sign of the isotope's magnetic moment. The isotropic part a is the contact term. The axial part b is half of the dipolar principal value of largest size, so an axial tensor has a + 2b along its axis and a − b across it. At g = 2, 28.0 MHz splits a line by 1 mT. Vzz is the electric field gradient's principal value of largest size, and η is |Vxx − Vyy|/|Vzz|. In the methods other than HSE06, b and Vzz are from the principal values whose axes lie nearest to HSE06's. An atom's spin is the net spin, in electrons, of all the space that is nearer to it than to any other atom, so a vacancy's is shared among its neighbours. The parts by angular momentum are those within its PAW sphere, which misses much of a diffuse orbital and can take in some of a neighbour's. Places are in Å from the defect's middle. They and the axes are in the Cartesian frame of the primitive cell below. A small v is a vacancy.", "notes": ["Spin lies in the d shell of Pd. Except in high-spin d⁵ and octahedral d³, the missing orbital term can change its couplings by up to a factor of three, or even their sign.", "A small a of Zr is rough, and wasn't used in finding the point group. The couplings were calculated with VASP's fine grid doubled. "], "structure_in_HSE06": {"in_words": "One Pd lies 0.74 Å from a 7-fold site of Zr, with 4 O at 2.09 to 2.26 Å.", "atoms_as_element_x_y_z_spin": ["Pd 0.00 0.00 0.00 0.77", "O -0.92 -1.88 -0.02 0.04", "O 1.06 1.62 0.86 0.04", "O -1.61 1.05 -0.99 0.05", "O 1.55 -1.25 1.07 0.07", "Zr -0.20 -2.24 1.88 0.00", "O -0.51 -0.76 -2.83 0.00", "O 1.53 1.64 -1.99 0.00"]}, "spin_on_all_atoms_by_element": {"HSE06": {"O": 0.2, "Pd": 0.77, "Zr": 0.03}, "DD-PBE0": {"O": 0.21, "Pd": 0.75, "Zr": 0.03}, "r²SCAN": {"O": 0.23, "Pd": 0.73, "Zr": 0.04}, "PBEsol": {"O": 0.28, "Pd": 0.66, "Zr": 0.06}}, "isotopes": {"¹⁰⁵Pd": {"I": "5/2", "γ/2π_MHz/T": -1.959, "Q_barn": 0.66, "natural_abundance_percent": 22.33, "tests_on_radicals": {"with pure d spin": {"all_electron_a_in_HSE06_MHz": 134, "VASP's_error_percent": {"HSE06": 2, "r²SCAN": 11, "PBEsol": 0}}}}, "¹⁷O": {"I": "5/2", "γ/2π_MHz/T": -5.774, "Q_barn": -0.0256, "natural_abundance_percent": 0.038, "tests_on_radicals": {"with s-like spin": {"all_electron_a_in_HSE06_MHz": -275, "VASP's_error_percent": {"HSE06": 3, "r²SCAN": 15, "PBEsol": 6}}, "with pure p spin": {"all_electron_a_in_HSE06_MHz": -58.8, "VASP's_error_percent": {"HSE06": 5, "r²SCAN": 69, "PBEsol": 19}}, "VASP's_error_in_b_in_HSE06_percent": 2}}, "⁹¹Zr": {"I": "5/2", "γ/2π_MHz/T": -3.975, "Q_barn": -0.176, "natural_abundance_percent": 11.22, "tests_on_radicals": {"with pure d spin": {"all_electron_a_in_HSE06_MHz": 241, "VASP's_error_percent": {"HSE06": 16, "r²SCAN": 58}}, "with s-like spin": {"all_electron_a_in_HSE06_MHz": -255, "VASP's_error_percent": {"HSE06": -12, "r²SCAN": -9, "PBEsol": -10}}, "VASP's_error_in_b_in_HSE06_percent": 0}}}, "about_the_shells": "No symmetry was imposed on the runs. The approximate point group has those of the crystal's operations that keep the nearby atoms within 0.07 Å (0.2 Å in a flexible network, if its bonds match), and the main spins and their couplings within 15%, in HSE06 or on a mesh if one was run. Spins and tensors are averaged over it, since the supercell and its k-point often have less symmetry than the defect. Where they split like nuclei by more than that, the group found is too low. A shell is the nuclei of one element that lie about as far from the defect's middle and whose principal values match within about 5% of the largest, by symmetry or by chance. Its values are their mean, and its place, neighbours and axis are those of one of them. Only the defect's own atoms, those with the most spin and the most strongly coupled are given, and none that lies nearly as close to the defect's image in the next cell. The values are for one frozen structure, whose spin can be gathered on fewer atoms than ESR finds. A real centre that hops or tunnels between like distortions shows their average, and one on another of the host's sites may differ.", "approximate_point_group": "C1", "shells": [{"nucleus": "¹⁰⁵Pd", "count": 1, "role": "the defect's own and the one with the most spin in HSE06", "place_Å": "0.00 0.00 0.00", "neighbours": "4 O at 2.09 to 2.26 Å", "spin_on_each_atom": {"HSE06": 0.766, "DD-PBE0": 0.754, "r²SCAN": 0.727, "PBEsol": 0.659}, "spin_in_its_sphere_in_HSE06": {"s": -0.002, "d": 0.769}, "isotropic_a_MHz": {"HSE06": 141, "DD-PBE0": 134, "r²SCAN": 168, "PBEsol": 78.8}, "core's_part_of_a_in_HSE06_MHz": 27.4, "axial_b_MHz": {"HSE06": 43.7, "DD-PBE0": 43.2, "r²SCAN": 39.7, "PBEsol": 38.9}, "principal_values_in_HSE06_MHz": [229, 101, 93.4], "axis_of_b_in_HSE06": "-0.46 0.05 0.89"}, {"nucleus": "¹⁷O", "count": 1, "place_Å": "1.55 -1.25 1.07", "from_the_nearest_atom_with_the_most_spin_Å": 2.26, "neighbours": "3 Zr at 2.12 to 2.17 Å and 1 Pd at 2.26 Å", "spin_on_each_atom": {"HSE06": 0.07, "DD-PBE0": 0.072, "r²SCAN": 0.076, "PBEsol": 0.085}, "spin_in_its_sphere_in_HSE06": {"s": 0.006, "p": 0.056}, "isotropic_a_MHz": {"HSE06": -53.4, "DD-PBE0": -53.0, "r²SCAN": -56.3, "PBEsol": -50.4}, "core's_part_of_a_in_HSE06_MHz": 9.17, "axial_b_MHz": {"HSE06": -11.9, "DD-PBE0": -12.2, "r²SCAN": -12.7, "PBEsol": -13.3}, "principal_values_in_HSE06_MHz": [-77.3, -41.7, -41.3], "axis_of_b_in_HSE06": "0.67 -0.54 0.51", "quadrupole_coupling_eQVzz/h_MHz": {"HSE06": 1.33, "DD-PBE0": 1.33, "r²SCAN": 1.3, "PBEsol": 1.41}, "η_in_HSE06": 1.0}, {"nucleus": "¹⁷O", "count": 1, "place_Å": "-1.61 1.05 -0.99", "from_the_nearest_atom_with_the_most_spin_Å": 2.16, "neighbours": "2 Zr at 1.96 to 2.05 Å and 1 Pd at 2.16 Å", "spin_on_each_atom": {"HSE06": 0.049, "DD-PBE0": 0.051, "r²SCAN": 0.056, "PBEsol": 0.062}, "spin_in_its_sphere_in_HSE06": {"s": 0.006, "p": 0.034}, "isotropic_a_MHz": {"HSE06": -54.6, "DD-PBE0": -54.1, "r²SCAN": -55.8, "PBEsol": -49.8}, "core's_part_of_a_in_HSE06_MHz": 5.05, "axial_b_MHz": {"HSE06": -7.2, "DD-PBE0": -7.42, "r²SCAN": -8.12, "PBEsol": -8.68}, "principal_values_in_HSE06_MHz": [-69.0, -47.6, -47.2], "axis_of_b_in_HSE06": "0.78 -0.44 0.45", "quadrupole_coupling_eQVzz/h_MHz": {"HSE06": -1.22, "DD-PBE0": -1.26, "r²SCAN": -1.31, "PBEsol": -1.63}, "η_in_HSE06": 0.06}, {"nucleus": "¹⁷O", "count": 1, "place_Å": "-0.92 -1.88 -0.02", "from_the_nearest_atom_with_the_most_spin_Å": 2.09, "neighbours": "2 Zr at 1.95 to 2.06 Å and 1 Pd at 2.09 Å", "spin_on_each_atom": {"HSE06": 0.039, "DD-PBE0": 0.041, "r²SCAN": 0.044, "PBEsol": 0.051}, "spin_in_its_sphere_in_HSE06": {"s": 0.005, "p": 0.027}, "isotropic_a_MHz": {"HSE06": -46.0, "DD-PBE0": -45.7, "r²SCAN": -47.3, "PBEsol": -43.4}, "core's_part_of_a_in_HSE06_MHz": 3.99, "axial_b_MHz": {"HSE06": -6.03, "DD-PBE0": -6.22, "r²SCAN": -6.8, "PBEsol": -7.3}, "principal_values_in_HSE06_MHz": [-58.0, -40.1, -39.8], "axis_of_b_in_HSE06": "0.44 0.87 -0.22", "quadrupole_coupling_eQVzz/h_MHz": {"HSE06": -1.68, "DD-PBE0": -1.74, "r²SCAN": -1.8, "PBEsol": -2.23}, "η_in_HSE06": 0.31}, {"nucleus": "¹⁷O", "count": 1, "place_Å": "1.06 1.62 0.86", "from_the_nearest_atom_with_the_most_spin_Å": 2.12, "neighbours": "3 Zr at 2.06 to 2.20 Å and 1 Pd at 2.12 Å", "spin_on_each_atom": {"HSE06": 0.035, "DD-PBE0": 0.036, "r²SCAN": 0.04, "PBEsol": 0.045}, "spin_in_its_sphere_in_HSE06": {"s": 0.004, "p": 0.024}, "isotropic_a_MHz": {"HSE06": -35.0, "DD-PBE0": -34.7, "r²SCAN": -36.2, "PBEsol": -32.2}, "core's_part_of_a_in_HSE06_MHz": 3.75, "axial_b_MHz": {"HSE06": -5.73, "DD-PBE0": -5.87, "r²SCAN": -6.38, "PBEsol": -6.62}, "principal_values_in_HSE06_MHz": [-46.5, -29.5, -29.1], "axis_of_b_in_HSE06": "0.54 0.61 0.58", "quadrupole_coupling_eQVzz/h_MHz": {"HSE06": -1.03, "DD-PBE0": -1.09, "r²SCAN": -1.16, "PBEsol": -1.54}, "η_in_HSE06": 0.49}, {"nucleus": "¹⁷O", "count": 1, "place_Å": "-3.89 1.49 -1.91", "from_the_nearest_atom_with_the_most_spin_Å": 4.59, "neighbours": "4 Zr at 2.10 to 2.31 Å", "spin_on_each_atom": {"HSE06": 0.005, "DD-PBE0": 0.005, "r²SCAN": 0.006, "PBEsol": 0.008}, "spin_in_its_sphere_in_HSE06": {"p": 0.003}, "isotropic_a_MHz": {"HSE06": -2.87, "DD-PBE0": -2.97, "r²SCAN": -3.7, "PBEsol": -3.69}, "core's_part_of_a_in_HSE06_MHz": 0.51, "axial_b_MHz": {"HSE06": -0.77, "DD-PBE0": -0.81, "r²SCAN": -0.98, "PBEsol": -1.18}, "principal_values_in_HSE06_MHz": [-4.41, -2.11, -2.09], "axis_of_b_in_HSE06": "0.98 -0.06 0.19", "quadrupole_coupling_eQVzz/h_MHz": {"HSE06": -0.76, "DD-PBE0": -0.75, "r²SCAN": -0.74, "PBEsol": -0.72}, "η_in_HSE06": 0.18}, {"nucleus": "⁹¹Zr", "count": 1, "place_Å": "-2.67 2.53 -0.27", "from_the_nearest_atom_with_the_most_spin_Å": 3.69, "neighbours": "7 O at 1.96 to 2.31 Å", "spin_on_each_atom": {"HSE06": 0.008, "DD-PBE0": 0.009, "r²SCAN": 0.011, "PBEsol": 0.015}, "spin_in_its_sphere_in_HSE06": {"s": 0.001, "d": 0.006}, "isotropic_a_MHz": {"HSE06": -2.32, "DD-PBE0": -2.2, "r²SCAN": -2.34, "PBEsol": -3.96}, "axial_b_MHz": {"HSE06": 0.5, "DD-PBE0": 0.53, "r²SCAN": 0.61, "PBEsol": 0.83}, "principal_values_in_HSE06_MHz": [-3.18, -2.46, -1.31], "axis_of_b_in_HSE06": "0.44 0.85 -0.29", "quadrupole_coupling_eQVzz/h_MHz": {"HSE06": 25.0, "DD-PBE0": 25.0, "r²SCAN": 24.7, "PBEsol": 25.0}, "η_in_HSE06": 0.87}, {"nucleus": "⁹¹Zr", "count": 1, "place_Å": "-0.20 -2.24 1.88", "from_the_nearest_atom_with_the_most_spin_Å": 2.93, "neighbours": "7 O at 2.06 to 2.32 Å", "spin_on_each_atom": {"HSE06": -0.004, "DD-PBE0": -0.004, "r²SCAN": -0.005, "PBEsol": -0.002}, "spin_in_its_sphere_in_HSE06": {"s": -0.001, "d": -0.003}, "isotropic_a_MHz": {"HSE06": 2.44, "DD-PBE0": 2.31, "r²SCAN": 2.47, "PBEsol": 2.64}, "axial_b_MHz": {"HSE06": -0.24, "DD-PBE0": -0.25, "r²SCAN": -0.3, "PBEsol": -0.3}, "principal_values_in_HSE06_MHz": [2.76, 2.61, 1.96], "axis_of_b_in_HSE06": "-0.01 0.30 0.95", "quadrupole_coupling_eQVzz/h_MHz": {"HSE06": 19.0, "DD-PBE0": 18.9, "r²SCAN": 18.4, "PBEsol": 17.6}, "η_in_HSE06": 0.49}], "agreement_between_methods": {"about": "Each is against HSE06. The overlap is 1 − Σ|s − s′|/Σ(|s| + |s′|) over all atoms, and is 1 where their spins are the same. The counts and the mean are over the shells above that have a principal value of 5 MHz or more in HSE06, and the mean is of the changes' sizes, in the principal value whose axis lies nearest to that of HSE06's largest. DD-PBE0 has nearly HSE06's share of exact exchange in this host, so their agreement is little test.", "DD-PBE0": {"overlap_of_the_atoms'_spins": 0.99, "shells_with_the_same_sign_of_a": "5 of 5", "same_strongest_shell": true, "mean_change_in_the_largest_principal_value_percent": 1}, "r²SCAN": {"overlap_of_the_atoms'_spins": 0.96, "shells_with_the_same_sign_of_a": "5 of 5", "same_strongest_shell": true, "mean_change_in_the_largest_principal_value_percent": 6}, "PBEsol": {"overlap_of_the_atoms'_spins": 0.9, "shells_with_the_same_sign_of_a": "5 of 5", "same_strongest_shell": true, "mean_change_in_the_largest_principal_value_percent": 7}}, "host_crystal": {"space_group": "P2_1/c", "primitive_cell_Å": ["5.1534 0.0000 -0.0098", "0.0000 5.2249 0.0000", "-0.8617 0.0000 5.2606"], "supercell_matrix": [[-1, -2, -1], [1, -2, 1], [-2, 1, 1]], "nearest_image_Å": 12.5}, "run_times": ["a rough start in PBEsol or PBEsol+U, an HSE06 relaxation, and the couplings in HSE06 and then in the three other methods, in VASP (144 atoms): 9,627 s on 16 vCPUs (AMD EPYC)."]}